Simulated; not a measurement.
{"formula": "Ho3Ag4Sn4", "space_group": "Immm", "property": "Raman spectrum", "method": {"name": "harmonic modes at Γ, from force constants by perturbation theory in r²SCAN", "program": "Our DFT code, with our own scripts for the modes and their symmetries", "known_error": "In our tests on 8 metals, half of 23 measured Raman lines were met within 2.1%, but three were 13 to 15% off."}, "notes": ["The lines' areas aren't calculated.", "A negative frequency is an imaginary one.", "The k-points can move a metal's low modes far: in our tests a denser mesh raised one by half in one metal, and made a large imaginary one real in another.", "Wavevectors q are in the reciprocal axes of the conventional cell.", "Our tests of these vibrations against measurement had no crystal with a partly filled 4f shell in the core.", "The values leave out spin–orbit coupling.", "The remaining notes are on the crystal's structure and ground state.", "Ho is calculated as trivalent, with its 4f electrons held in the core, so their moment and levels are left out. Its PAW file is pslibrary's, regenerated with an added f projector that was set by agreement with VASP.", "r²SCAN puts grey tin, the reference for Sn, about 0.1 eV per atom too far below white tin, the metal (against the real difference in Mehl et al., arXiv:2010.07168). So a metal's formation energy can be about 0.1 eV too high for each Sn atom, as our fit to measured intermetallics also finds, with a wide scatter. That changes its energy above the hull only where elemental Sn is a competing phase.", "The ground state's values with spin–orbit coupling are our DFT code's without it, plus the changes that VASP finds in r²SCAN, since our DFT code can't add it with our PAW files that hold 4f electrons in the core."], "caution": "Some of these results are doubtful; see the notes after them.", "values": {"lines_allowed_by_symmetry": 15, "strongest_line_cm-1": null, "strongest_line_percent_of_area": null, "strongest_line_efficiency_1e-9_per_cm_per_sr": null, "total_efficiency_1e-9_per_cm_per_sr": null, "lines": [{"frequency_cm-1": -18, "symmetry": "B3g", "kinetic_energy_and_motion": "Ag 54%, Sn 37%"}, {"frequency_cm-1": 37, "symmetry": "B2g", "kinetic_energy_and_motion": "Ag 69%, Sn 30%"}, {"frequency_cm-1": 70, "symmetry": "B3g", "kinetic_energy_and_motion": "Ho 82%"}, {"frequency_cm-1": 73, "symmetry": "Ag", "kinetic_energy_and_motion": "Ag 49%, Sn 49%"}, {"frequency_cm-1": 87, "symmetry": "B1g", "kinetic_energy_and_motion": "Sn 92%"}, {"frequency_cm-1": 90, "symmetry": "Ag", "kinetic_energy_and_motion": "Ho 79%, Ag 15%"}, {"frequency_cm-1": 93, "symmetry": "B2g", "kinetic_energy_and_motion": "Ho 98%"}, {"frequency_cm-1": 98, "symmetry": "B3g", "kinetic_energy_and_motion": "Ag 86%"}, {"frequency_cm-1": 102, "symmetry": "B1g", "kinetic_energy_and_motion": "Ag 92%"}, {"frequency_cm-1": 127, "symmetry": "Ag", "kinetic_energy_and_motion": "Ag 68%, Ho 17%, Sn 16%"}, {"frequency_cm-1": 148, "symmetry": "B3g", "kinetic_energy_and_motion": "Sn 91%"}, {"frequency_cm-1": 158, "symmetry": "Ag", "kinetic_energy_and_motion": "Ag 62%, Sn 37%"}, {"frequency_cm-1": 172, "symmetry": "Ag", "kinetic_energy_and_motion": "Sn 93%"}, {"frequency_cm-1": 182, "symmetry": "B3g", "kinetic_energy_and_motion": "Sn 62%, Ag 37%"}, {"frequency_cm-1": 188, "symmetry": "B2g", "kinetic_energy_and_motion": "Sn 68%, Ag 31%"}], "optical_modes_by_where_symmetry_allows_them": {"Raman": "5Ag + 2B1g + 3B2g + 5B3g", "infrared": "5B1u + 5B2u + 4B3u", "neither Raman nor infrared": "Au"}}, "structure": {"cell": {"a": 4.536, "b": 7.322, "c": 15.165}, "sites": [["Ho", "2a", 0, 0, 0], ["Ho", "4j", 0.5, 0, 0.3715], ["Ag", "8l", 0, 0.3013, 0.3281], ["Sn", "4h", 0, 0.1958, 0.5], ["Sn", "4i", 0, 0, 0.2142]], "relaxed_in": "r²SCAN", "starting_structure": "a calculated one from the Materials Project"}, "ground_state": {"method": "r²SCAN", "program": "our DFT code", "energy_above_hull_meV_per_atom": 17, "magnetic_order_without_4f_moments": "none"}, "notes_on_the_results": {"notes": ["In r²SCAN the crystal has no gap, so any laser would be in resonance.", "The lowest frequency is too near zero to tell whether the crystal would distort, since for such a vibration a real one under 20 cm⁻¹ can't be told from an imaginary one.", "Its harmonic spectrum, by frozen waves, leaves it unsettled whether any mode is imaginary. The lowest came out at 21i cm⁻¹ at q = (1/2, 0, 1/2)."]}, "run_times": {"this_property": ["Our DFT code, r²SCAN DFPT Γ-point phonons with their ground state (11 atoms, 432 k-points): 32 min on 16 vCPUs (Intel Xeon)."]}}